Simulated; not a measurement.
{"formula": "GdNiP", "space_group": "P6_3/mmc", "property": "plasma frequency and Fermi velocity", "method": {"name": "r²SCAN", "program": "The DFT code and BoltzTraP2 26.3.1", "known_error": "In our tests on 28 metals, its plasma frequencies missed the measured ones by 13% in the median and were mostly too high, most of all in the magnets Fe and FeSn, at 1.7 and 2.6 times the measured."}, "notes": ["BoltzTraP2 interpolated the bands from 10400 irreducible k-points. The sums over the Fermi surface are at 300 K, without spin–orbit coupling. The plasma frequency is Drude's, unscreened. All electrons are taken to have one mean free path λ, which isn't calculated. Correlations that make electrons heavier are left out.", "These are the figures of the magnetic order that is given, and can change much with that order.", "The remaining notes are on the crystal's structure and ground state.", "r²SCAN can choose the wrong magnetic order in a metal."], "values": {"plasma_frequency_eV": 3.37, "rms_fermi_velocity_1e5_m_per_s": 4.56, "resistivity_times_mean_free_path_1e-16_ohm_m2": 20.8, "lowest_plasma_frequency_eV": 2.16, "highest_plasma_frequency_eV": 3.83, "resistivity_times_mean_free_path_along_best_axis_1e-16_ohm_m2": 16.8, "resistivity_times_mean_free_path_along_worst_axis_1e-16_ohm_m2": 40.7, "spin_polarisation_of_current_percent": 20}, "structure": {"cell": {"a": 3.887, "c": 15.821}, "sites": [["Gd", "2a", 0, 0, 0], ["Gd", "2b", 0, 0, 0.25], ["Ni", "4f", "1/3", "2/3", 0.1259], ["P", "4f", "1/3", "2/3", 0.624]], "relaxed_in": "r²SCAN", "starting_structure": "a calculated one from the Open Quantum Materials Database"}, "ground_state": {"method": "r²SCAN", "program": "dft", "energy_above_hull_meV_per_atom": 0, "magnetic_order": "ferromagnetic"}, "notes_on_the_results": {"notes": ["The plasma frequency is 3.83 eV in the ab plane and 2.16 along c, with a root mean square of 3.37.", "The resistivity times λ is 16.8 × 10⁻¹⁶ Ω m² in the ab plane and 40.7 along c, with a harmonic mean of 20.8.", "The mean plasma frequency is 2.61 eV for the majority spin and 2.13 eV for the minority spin, which add in squares. In these sums the two spins have 0.25 and 0.11 states per eV and atom, with root-mean-square velocities of 4.21 and 5.28 × 10⁵ m/s. With one relaxation time, the current's spin polarisation is 20%, in favour of the majority spin."]}, "run_times": {"this_property": ["r²SCAN single point with band energies, 60 runs (12 atoms, 676 k-points, spin-polarised): from 28 s (bands at 38 k-points) to 65 s (bands at 320 k-points) on 16 vCPUs (AMD EPYC), summing to 42 min.", "BoltzTraP2, band interpolation and Boltzmann transport, 5 runs (12 atoms, 22 bands): from 10 s (38 irreducible k-points) to 34 s (1,456 irreducible k-points) on 4 vCPUs (Intel Xeon), summing to 78 s.", "BoltzTraP2, band interpolation and Boltzmann transport, 2 runs (12 atoms, 22 bands): 1.8 min (3,672 irreducible k-points) and 14 min (10,400 irreducible k-points) on 32 vCPUs (AMD EPYC).", "Together these used 20 vCPU-hours."]}}